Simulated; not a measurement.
{"formula": "C6H10Br2N2", "space_group": "P2_1/c", "property": "relaxed structure and formation energy", "method": {"name": "r²SCAN+rVV10", "program": "dft", "known_error": "On molecular and organic crystals with hydrogen in our tests, none with a Hubbard U, it put 14 formation energies 0.1 eV per atom below their measured enthalpies, and made volumes 5% too small, on average. Its competing phases and elements may have used any of our builds. Put on one zero, their energies agreed within 0.13 meV per atom in nine of ten, but about one magnetic run in fifty ended in another state."}, "notes": ["The hull is built from a list of measured and predicted phases of these elements, in the same method. Most of those were relaxed by a learned potential and then loosely by DFT, which in a few left the potential's cell as it was.", "The formation energy leaves out zero-point energy, which matters with so much hydrogen, and in our tests those of compounds rich in N–H bonds lay 0.06 to 0.19 eV per atom below their measured enthalpies.", "The cohesive energy is relative to free atoms, and not to free molecules.", "An organic compound can lie far above the hull and still keep, since its bonds change only over high barriers.", "The groups are judged by their atoms' distances, and leave out bonds to metals.", "A label such as C1 counts that element's sites, in the structure's order.", "The formation energy is relative to graphite, H₂ molecules, N₂ molecules and solid Br₂.", "In a crystal of molecules, the gap in r²SCAN+rVV10 was typically 35 to 45% narrower than by G₀W₀ in our tests."], "structure": {"cell": {"a": 8.311, "b": 8.043, "c": 13.562, "beta": 93.5}, "sites": [["C", "4e", 0.1879, 0.0752, 0.4134], ["C", "4e", 0.1879, 0.1537, 0.5046], ["C", "4e", 0.2237, 0.5928, 0.9073], ["C", "4e", 0.2248, 0.062, 0.5894], ["C", "4e", 0.2577, 0.6809, 0.994], ["C", "4e", 0.2599, 0.6065, 0.0862], ["H", "4e", 0.1367, 0.0922, 0.7294], ["H", "4e", 0.1561, 0.1449, 0.3469], ["H", "4e", 0.1556, 0.2162, 0.0097], ["H", "4e", 0.1805, 0.5819, 0.4607], ["H", "4e", 0.1992, 0.2315, 0.1775], ["H", "4e", 0.2233, 0.6542, 0.8361], ["H", "4e", 0.2872, 0.6776, 0.153], ["H", "4e", 0.3265, 0.5904, 0.5547], ["H", "4e", 0.3334, 0.1269, 0.7253], ["H", "4e", 0.3706, 0.614, 0.4353], ["N", "4e", 0.2236, 0.1432, 0.6852], ["N", "4e", 0.2861, 0.6416, 0.4873], ["Br", "4e", 0.0137, 0.5047, 0.6528], ["Br", "4e", 0.4789, 0.0287, 0.1821]], "relaxed_in": "r²SCAN+rVV10", "before_relaxation": {"source": "a measured one from the Crystallography Open Database", "space_group": "P2_1/c", "cell": {"a": 8.386, "b": 8.142, "c": 13.592, "beta": 92.82}, "sites": [["C", "4e", 0.1907, 0.0757, 0.4146], ["C", "4e", 0.1973, 0.1549, 0.5064], ["C", "4e", 0.2254, 0.5914, 0.9089], ["C", "4e", 0.2278, 0.0651, 0.5913], ["C", "4e", 0.2585, 0.6774, 0.9965], ["C", "4e", 0.2613, 0.6038, 0.0869], ["H", "4e", 0.1577, 0.0985, 0.7249], ["H", "4e", 0.1627, 0.1359, 0.3564], ["H", "4e", 0.1807, 0.2299, 0.0101], ["H", "4e", 0.1863, 0.5983, 0.4663], ["H", "4e", 0.2043, 0.2453, 0.1776], ["H", "4e", 0.2266, 0.6454, 0.847], ["H", "4e", 0.2852, 0.6652, 0.1452], ["H", "4e", 0.3077, 0.6036, 0.5497], ["H", "4e", 0.3292, 0.1388, 0.7162], ["H", "4e", 0.3576, 0.6229, 0.4469], ["N", "4e", 0.23, 0.1469, 0.6864], ["N", "4e", 0.2795, 0.6452, 0.4892], ["Br", "4e", 0.0119, 0.5023, 0.6541], ["Br", "4e", 0.4805, 0.0292, 0.1787]]}}, "values": {"formation_energy_eV_per_atom": -0.24, "energy_above_hull_meV_per_atom": 152, "cohesive_energy_eV_per_atom": 4.35, "band_gap_eV": 4.1, "gap_is_direct": true, "least_direct_gap_eV": 4.1, "density_g_per_cm3": 1.98, "volume_Å3_per_atom": 11.31, "magnetic_order": "none", "covalent_groups_of_non_metals_per_formula_unit": {"C6H10N2": 1}, "dimensions_of_bonding": 0, "is_polar": false, "nearest_neighbours_Å": {"H–N": 1.03, "C–H": 1.08, "C–C": 1.38, "H–Br": 2.19}, "neighbours": {"C1, C2, C3 and C6": "1 H at 1.08 Å and 2 C at 1.38 to 1.39 Å (C–C–C 117 to 121°)", "C4 and C5": "2 C at 1.38 to 1.39 Å and 1 N at 1.45 Å", "H1 and H10": "1 N at 1.05 Å, facing 1 Br at 2.19 to 2.20 Å (N–H···Br 168 to 171°)", "H2, H3, H6 and H7": "1 C at 1.08 Å", "H4, H5, H8 and H9": "1 N at 1.03 to 1.04 Å, facing 1 Br at 2.27 to 2.46 Å (N–H···Br 152 to 165°)", "N1 and N2": "3 H at 1.03 to 1.05 Å and 1 C at 1.45 Å", "Br1 and Br2": "1 H at 2.19 to 2.20 Å"}, "lowest_mixture_of_other_formulas": [{"formula": "NH4Br", "space_group": "P-43m", "share_of_atoms": 0.6, "formation_energy_eV_per_atom": -0.6, "structure_is_from": "the Materials Project"}, {"formula": "C", "share_of_atoms": 0.275}, {"formula": "CH4", "space_group": "I-43m", "share_of_atoms": 0.125, "formation_energy_eV_per_atom": -0.258, "structure_is_from": "the Materials Project"}], "energy_above_that_mixture_meV_per_atom": 152}, "measured": ["Measured at 100 K: a = 8.386 Å, b = 8.142 Å, c = 13.592 Å and β = 92.82° (Chemical Communications, 2006; COD 7101070). The relaxed volume is 2.4% smaller. In the measured cell, the relaxed fractional coordinates put every atom but H within 0.09 Å of its measured place, and every H within 0.24 Å. A measured place of H is often rough, above all where it was found with X-rays, which hardly see H and put it too near the atom that it is bonded to.", "Measured: volume 11.59 Å³/atom (100 K, diffraction).", "Measured: volume 11.31 Å³/atom (293 K, diffraction)."], "notes_on_the_results": {"notes": ["DFT reaches this structure both by itself and after a learned potential has taken the relaxation's first steps. No distortion of lower symmetry was looked for, except any that an order of spins or orbitals brings, so the crystal may be unstable against one.", "The strongest bonds, judged by their lengths, form separate C₆H₁₀N₂ groups and single Br atoms, and the shortest contact between those is H–Br at 2.19 Å. Between atoms other than H it is N–Br at 3.23 Å.", "Another structure of this formula, a measured one (COD 7101076) in space group P-1, made of separate Br and C₆H₁₀N₂ groups whose atoms are bonded differently, lies 7 meV per atom below the crystal. That structure has a formation energy of −0.246 eV per atom and 10.4 Å³ per atom, and is listed with 20 atoms in its primitive cell. On its own mesh of k-points, that structure's gap is 4.0 eV in r²SCAN+rVV10.", "No moments survive from a start with parallel spins.", "The band gap is direct, at a point near k = (0, 0.33, 0). Here k is in the reciprocal axes of the conventional cell."]}, "run_times": {"relaxation_and_ground_state": ["The learned potential PET-MAD, first guess at the structure, which DFT may not use (80 atoms): 37 s on 4 vCPUs (AMD EPYC).", "r²SCAN+rVV10 single point, 2 runs (80 atoms, 12 k-points, spin-polarised): 26 to 29 s each on 16 vCPUs (Intel Xeon).", "r²SCAN+rVV10 relaxation, 3 runs (80 atoms): from 30 s (8 k-points, 8 steps) to 67 s (12 k-points, 10 steps) on 16 vCPUs (Intel Xeon), summing to 2.4 min.", "r²SCAN+rVV10 single point with band energies, 3 runs (80 atoms, 12 k-points): from 23 s (bands at 8 k-points) to 45 s (bands at 44 k-points) on 16 vCPUs (Intel Xeon), summing to 97 s.", "Together these used 82 vCPU-minutes."]}}